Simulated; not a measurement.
{"title": "On BaF₂(111), one Ba atom takes 2 NH₃", "sort": "ligand addition", "process": "A model of a step in thermal atomic layer etching. Materials and reagents are varied systematically, so this pair needn't be a known or workable etch.", "surface": "BaF₂(111). The reacting atom is one of the top Ba atoms, chosen for its low coordination. It starts with 7 F as neighbours, of which no F is terminal.", "notation": "Each energy is that of its equation's right side less the left, so it's negative where energy is released. What isn't in square brackets is a gas.", "series": [{"series": "On fluorides and fluorinated surfaces, a metal atom takes 2 NH₃", "what_changes": "the surface", "here": "BaF₂(111)"}, {"series": "On the (111) face of a fluorite difluoride, a metal atom takes 2 NH₃", "what_changes": "the compound", "here": "BaF₂"}, {"series": "On BaF₂(111), one Ba atom takes 2 of a neutral base", "what_changes": "the ligand", "here": "NH₃"}, {"series": "On BaF₂(111), one Ba atom takes one NH₃ after another", "what_changes": "their number", "here": 2}], "method": {"slab": "The slab was cut from the crystal, at r²SCAN+rVV10's lattice, as a stoichiometric and nonpolar one whose ending the learned potential PET-MAD chose. Both its sides were relaxed in r²SCAN+rVV10 before its lowest atoms were held. For this record DFT relaxed all but the 18 held atoms of the slab's 81 (Ba₂₇F₅₄), in a periodic cell of 13.07 by 13.07 Å at 60° (1.48 nm²) that is 27.5 Å high.", "dft": "Plane-wave PAW DFT in our DFT code, with a cutoff of 570 eV (around which the plane waves fade out), the Γ point alone, Gaussian smearing of 0.02 eV and a dipole correction. Each gas is one molecule in a box, at the same cutoff. Structures were converged on r²SCAN+rVV10's own forces, to 0.03 eV/Å unless a doubt says otherwise, by our optimiser, in which a learned potential only chooses the next point. Each energy is then a single point with a search for lower electronic states, magnetic ones included. The values in HSE06-D3(BJ), rev-vdW-DF2, RPBE and ωB97M-V are such single points on r²SCAN+rVV10's structures, and not those methods' own minima or saddles. RPBE has no dispersion term, so can put a state that dispersion binds, as it does a large adsorbed molecule, far too high.", "search": "Each changed surface was searched with the potential PET-MAD-S 1.6, learned from r²SCAN without spin, with D3(BJ) added, in 144 to 480 relaxations from random starts, short hot dynamics, ligands placed anew and hops of anions. Only forms in which every ligand is whole and bonded to the reacting atom, and no other metal atom has moved by over 1.6 Å, were counted. Those counts include a deeper search, from new starts and with more moves of anions, for the surface with 2 NH₃ on its Ba atom and the surface without its Ba atom and 2 F. The vacancy was also searched without the limit on moves, which gained 0.1 eV at most. Molecules' shapes and spins were searched with the learned potential OrbMol-v2. DFT relaxed the lowest one or few of each, and its own lowest is given. A lower form may exist.", "crystal": "The bulk crystal is BaF₂ in the space group Fm-3m, relaxed in r²SCAN+rVV10, with a 6×6×6 mesh of k-points."}, "known_errors": ["This sort of step hasn't been checked against measurements on surfaces.", "A search with twice the effort and another seed led DFT to a form of one of the changed surfaces over 0.1 eV lower in 11 of 46 repeated cases (by up to 1.33 eV). Those repeats were made without any deeper search. On halides, slabs with 1.5 to 2.1 times the atoms changed 12 cases' energies by 0.076 eV on average (2.1% of their mean size), and by at most 0.22. VASP, on the same structures and where it found the same total moments, changed 26 cases' energies by 0.035 eV on average (1.3% of their mean size), and by at most 0.18. A finer k-mesh changed 24 cases' energies by 0.007 eV on average (0.2% of their mean size), and by at most 0.08.", "With two or more ligands on the atom, one search alone can miss a far lower form. ", "Molecules and crystals passed our check of the changes between like cases, against measured or tabulated enthalpies, which include the vibrations that these energies lack. r²SCAN+rVV10's mean errors, with their shares of the enthalpies' mean size, were 0.17 eV (5%) for 19 sublimations of halides, 0.10 eV (9%) for 13 gaseous dimers and adducts, 0.31 eV (33%) for 9 gas reactions that each exchange two to four F for Cl (half of it from InF₃ alone) and 0.33 eV (35%) for 4 reactions that form gaseous acetylacetonates. In the first two groups its values mostly lie above the enthalpies. On r²SCAN+rVV10's structures the four shares were 4, 8, 50 and 52% in HSE06-D3(BJ); 11, 10, 39 and 46% in rev-vdW-DF2; 43, 42, 41 and 53% in RPBE; 4, 5, 35 and 24% in ωB97M-V.", "Energies are electronic ones, extrapolated to no smearing, with no zero-point, thermal or entropy terms and no spin–orbit coupling. They hold for this slab and coverage, and the slab's size wasn't varied for this case.", "These are differences between minima. No barrier was calculated, nor any decomposition of the ligands, and each gas is the one written molecule, though some would condense or form larger ones."], "values": [{"quantity": "energy to take up the last ligand", "definition": "[the surface with 1 NH₃ on its Ba atom] + NH₃ → [the surface with 2 NH₃ on its Ba atom]", "eV": {"r²SCAN+rVV10": -0.42, "HSE06-D3(BJ)": -0.37, "rev-vdW-DF2": -0.32, "RPBE": 0.06, "ωB97M-V": -0.4}, "agreement": "The 4 methods with dispersion agree on the sign, and span 0.10 eV, or 24% of r²SCAN+rVV10's value. RPBE, without dispersion, has the opposite sign to r²SCAN+rVV10."}, {"quantity": "energy for the atom to leave with its ligands", "definition": "[the surface with 2 NH₃ on its Ba atom] → [the surface without its Ba atom and 2 F] + BaF₂(NH₃)₂", "eV": {"r²SCAN+rVV10": 5.51, "HSE06-D3(BJ)": 5.4, "rev-vdW-DF2": 4.99, "RPBE": 3.51, "ωB97M-V": 5.68}, "agreement": "The 4 methods with dispersion agree on the sign, and span 0.69 eV, or 13% of r²SCAN+rVV10's value. RPBE, without dispersion, has the same sign as r²SCAN+rVV10."}, {"quantity": "energy for the atom to leave as its plain halide", "definition": "[the starting surface] → [the surface without its Ba atom and 2 F] + BaF₂", "eV": {"r²SCAN+rVV10": 5.99, "HSE06-D3(BJ)": 5.87, "rev-vdW-DF2": 5.5, "RPBE": 4.29, "ωB97M-V": 6.19}, "agreement": "The 4 methods with dispersion agree on the sign, and span 0.69 eV, or 12% of r²SCAN+rVV10's value. RPBE, without dispersion, has the same sign as r²SCAN+rVV10."}, {"quantity": "energy of the whole removal from this site", "definition": "[the starting surface] + 2 NH₃ → [the surface without its Ba atom and 2 F] + BaF₂(NH₃)₂", "eV": {"r²SCAN+rVV10": 4.63, "HSE06-D3(BJ)": 4.55, "rev-vdW-DF2": 4.24, "RPBE": 3.35, "ωB97M-V": 4.83}, "agreement": "The 4 methods with dispersion agree on the sign, and span 0.59 eV, or 13% of r²SCAN+rVV10's value. RPBE, without dispersion, has the same sign as r²SCAN+rVV10."}, {"quantity": "energy of the whole removal from the bulk crystal", "definition": "[one Ba atom's share of the bulk crystal] + 2 NH₃ → BaF₂(NH₃)₂", "eV": {"r²SCAN+rVV10": 2.68, "HSE06-D3(BJ)": 2.7, "rev-vdW-DF2": 2.42, "RPBE": 1.83, "ωB97M-V": 2.78}, "agreement": "The 4 methods with dispersion agree on the sign, and span 0.36 eV, or 13% of r²SCAN+rVV10's value. RPBE, without dispersion, has the same sign as r²SCAN+rVV10."}], "states": {"about": "All of these are r²SCAN+rVV10's, unless a key names another method. An atom's number is its place in the cell, and a bonded neighbour is any atom within about 1.3 times the sum of the covalent radii. A slab's gap and edges are those of the whole thin slab at its k-points, surface states and underside included, so they aren't the material's own. Where a molecule has no bound empty level, its LUMO is a state of its box. The dipole is the whole cell's, and is positive where its positive end is on top. Numbers differ from state to state. Positions are those of the reacting atom, its ligands and their bonded neighbours, or of the atoms around a vacancy, with the vacuum along +z.", "each": [{"state": "the starting surface", "formula": "Ba₂₇F₅₄", "bonded_neighbours_Å": {"Ba26": "F46 2.64, F64 2.64, F66 2.64, F72 2.64, F37 2.67, F51 2.67, F59 2.68"}, "bonds_that_tie_it_to_the_surface_Å": {"Ba26": [2.64, 2.64, 2.64, 2.64, 2.67, 2.67, 2.68]}, "bader_charges_e": {"Ba26": 1.72}, "gap_eV": {"r²SCAN+rVV10": 6.94, "HSE06-D3(BJ)": 7.97}, "band_edges_from_the_vacuum_eV": {"r²SCAN+rVV10": {"highest_filled": -7.68, "lowest_empty": -0.74}, "HSE06-D3(BJ)": {"highest_filled": -8.71, "lowest_empty": -0.74}}, "dipole_e_Å": 0.0, "positions_Å": "Ba26 4.36 7.55 13.90; F37 2.18 8.80 12.99; F46 4.36 7.55 11.26; F51 6.54 8.80 12.99; F59 4.36 5.03 12.99; F64 4.36 10.06 14.69; F66 2.18 6.29 14.70; F72 6.53 6.29 14.69"}, {"state": "the surface with 1 NH₃ on its Ba atom", "formula": "Ba₂₇NH₃F₅₄", "other_starts_relaxed_by_dft_lie_higher_by_eV": [0.0, 0.05, 0.05], "bonded_neighbours_Å": {"Ba26": "F72 2.65, F66 2.66, F59 2.67, F51 2.69, F37 2.69, F46 2.70, F64 2.75, N82 2.95"}, "bonds_that_tie_it_to_the_surface_Å": {"Ba26": [2.65, 2.66, 2.67, 2.69, 2.69, 2.7, 2.75]}, "ligands'_bonds_to_metal_atoms_Å": ["NH₃: N82–Ba26 2.95"], "rise_from_its_starting_place_Å": 0.06, "bader_charges_e": {"Ba26": 1.71, "N82": -1.12, "sum over the ligands": 0.02}, "gap_eV": {"r²SCAN+rVV10": 6.2, "HSE06-D3(BJ)": 6.94}, "dipole_e_Å": 0.23}, {"state": "the surface with 2 NH₃ on its Ba atom", "formula": "Ba₂₇N₂H₆F₅₄", "other_starts_relaxed_by_dft_lie_higher_by_eV": [0.0, 0.0, 0.0], "bonded_neighbours_Å": {"Ba26": "F72 2.64, F59 2.66, F51 2.68, F46 2.69, F37 2.69, F66 2.71, F64 2.77, N86 3.02"}, "bonds_that_tie_it_to_the_surface_Å": {"Ba26": [2.64, 2.66, 2.68, 2.69, 2.69, 2.71, 2.77]}, "ligands'_bonds_to_metal_atoms_Å": ["NH₃: N82–Ba19 3.25, N82–Ba26 3.42", "NH₃: N86–Ba26 3.02"], "rise_from_its_starting_place_Å": 0.05, "bader_charges_e": {"Ba26": 1.71, "N82": -1.12, "N86": -1.13, "sum over the ligands": 0.02}, "gap_eV": {"r²SCAN+rVV10": 5.76, "HSE06-D3(BJ)": 6.45}, "band_edges_from_the_vacuum_eV": {"r²SCAN+rVV10": {"highest_filled": -6.32, "lowest_empty": -0.56}, "HSE06-D3(BJ)": {"highest_filled": -7.13, "lowest_empty": -0.69}}, "dipole_e_Å": 0.39, "positions_Å": "Ba19 6.47 3.81 13.96; Ba26 4.39 7.51 13.94; F37 2.21 8.80 13.03; F46 4.36 7.55 11.26; F51 6.52 8.82 13.00; F59 4.33 5.04 12.95; F64 4.35 10.15 14.79; F66 2.15 6.26 14.81; F72 6.63 6.34 14.69; N82 4.45 4.97 16.23; H83 3.56 5.46 16.18; H84 5.08 5.61 16.70; H85 4.32 4.16 16.83; N86 4.28 8.25 16.87; H87 4.98 8.26 17.60; H88 3.38 8.12 17.33; H89 4.28 9.17 16.43"}, {"state": "NH₃", "formula": "NH₃", "bader_charges_e": {"N1": -1.05}}, {"state": "the surface without its Ba atom and 2 F", "formula": "Ba₂₆F₅₂", "other_starts_relaxed_by_dft_lie_higher_by_eV": [0.3, 0.53], "bonded_neighbours_Å": {"F36": "Ba22 2.51, Ba24 2.61, Ba5 2.62", "F50": "Ba20 2.52, Ba26 2.61, Ba12 2.62", "F58": "Ba25 2.57, Ba19 2.57, Ba16 2.67", "F45": "Ba16 2.54, Ba5 2.54, Ba12 2.54", "F62": "Ba24 2.49, Ba26 2.49", "Ba22": "F36 2.51, F52 2.56, F28 2.57, F65 2.59, F43 2.64, F67 2.64", "Ba20": "F50 2.52, F52 2.55, F51 2.57, F64 2.59, F69 2.64, F67 2.64", "Ba25": "F56 2.52, F61 2.56, F58 2.57, F63 2.59, F66 2.63, F43 2.64"}, "gap_eV": {"r²SCAN+rVV10": 5.94, "HSE06-D3(BJ)": 6.9}, "dipole_e_Å": 0.22, "positions_Å": "Ba20 8.79 7.68 13.81; Ba22 13.00 7.68 13.81; Ba25 15.29 3.61 13.82; F36 15.06 8.87 12.99; F45 17.43 7.53 10.93; F50 6.73 8.87 12.99; F58 17.43 4.80 13.03; F62 17.43 10.73 15.13"}, {"state": "BaF₂(NH₃)₂", "formula": "BaN₂H₆F₂", "other_starts_relaxed_by_dft_lie_higher_by_eV": [0.02], "bonded_neighbours_Å": {"Ba1": "F2 2.23, F3 2.36, H10 2.85, H5 2.85, N8 2.92, N4 2.92"}, "bader_charges_e": {"Ba1": 1.63, "F2": -0.83, "F3": -0.83, "N4": -1.15, "N8": -1.15}, "homo_lumo_gap_eV": {"r²SCAN+rVV10": 5.83, "HSE06-D3(BJ)": 6.53}, "positions_Å": "Ba1 9.28 7.52 8.19; F2 8.98 6.91 10.31; F3 9.68 9.82 7.83; N4 7.07 9.11 7.11; H5 7.83 9.79 7.24; H6 6.32 9.39 7.73; H7 6.72 9.21 6.17; N8 12.02 8.32 7.57; H9 12.70 8.37 8.32; H10 11.50 9.20 7.58; H11 12.55 8.28 6.71"}, {"state": "BaF₂", "formula": "BaF₂", "bonded_neighbours_Å": {"Ba1": "F3 2.21, F2 2.21"}, "bader_charges_e": {"Ba1": 1.63, "F3": -0.81}}]}, "run_times": ["r²SCAN+rVV10 relaxation in our DFT code, with the learned potential PET-MAD choosing the steps, 15 runs (78 to 89 atoms): 27 to 88 s each on 16 vCPUs (AMD EPYC, Intel Xeon).", "r²SCAN+rVV10 single point in our DFT code, with a search for lower electronic states, 15 runs (78 to 89 atoms): 38 to 182 s each on 16 vCPUs (AMD EPYC, Intel Xeon, Intel Xeon Platinum 8488C).", "search for low forms with the learned potential PET-MAD and D3(BJ), 7 runs (78 to 89 atoms): 745 to 2,787 s each on 16 vCPUs (AMD EPYC, Intel Xeon).", "search for low forms with the learned potential PET-MAD and D3(BJ) (81 atoms): 1,353 s on 32 vCPUs (AMD EPYC).", "rev-vdW-DF2 single point in our DFT code, with a search for lower electronic states, 5 runs (78 to 89 atoms): 28 to 109 s each on 16 vCPUs (AMD EPYC, Intel Xeon, Intel Xeon Platinum 8488C).", "RPBE single point in our DFT code, with a search for lower electronic states, 5 runs (78 to 89 atoms): 19 to 60 s each on 16 vCPUs (AMD EPYC, Intel Xeon, Intel Xeon 6975P-C).", "HSE06-D3(BJ) single point in our DFT code, with a search for lower electronic states, 2 runs (78 to 81 atoms): 11 to 14 s each on one H200.", "ωB97M-V single point in our DFT code, with a search for lower electronic states, 3 runs (78 to 81 atoms): 24 to 29 s each on one H200.", "HSE06-D3(BJ) single point in our DFT code, with a search for lower electronic states, 3 runs (78 to 89 atoms): 15 s each on one H100.", "ωB97M-V single point in our DFT code, with a search for lower electronic states, 2 runs (85 to 89 atoms): 34 to 35 s each on one H100.", "search for a molecule's low forms with the learned potential OrbMol-v2, 3 runs (3 to 11 atoms): 9 to 22 s each on 8 vCPUs (AMD EPYC, Intel Xeon).", "r²SCAN+rVV10 relaxation of a molecule in our DFT code, with the learned potential OrbMol-v2 choosing the steps, 4 runs (3 to 11 atoms): 15 to 42 s each on 16 vCPUs (AMD EPYC, Intel Xeon).", "r²SCAN+rVV10 single point of a molecule in our DFT code, with a search for lower electronic states, 4 runs (3 to 11 atoms): 32 to 68 s each on 8 vCPUs (AMD EPYC).", "rev-vdW-DF2 single point of a molecule in our DFT code, with a search for lower electronic states, 3 runs (3 to 11 atoms): 19 to 47 s each on 8 vCPUs (AMD EPYC, Intel Xeon).", "RPBE single point of a molecule in our DFT code, with a search for lower electronic states, 3 runs (3 to 11 atoms): 9 to 30 s each on 8 vCPUs (AMD EPYC, Intel Xeon).", "HSE06-D3(BJ) single point of a molecule in our DFT code, with a search for lower electronic states, 2 runs (3 to 4 atoms): 23 s each on 8 vCPUs (AMD EPYC).", "ωB97M-V single point of a molecule in our DFT code, with a search for lower electronic states, 2 runs (3 to 4 atoms): 58 to 68 s each on 8 vCPUs (AMD EPYC).", "HSE06-D3(BJ) single point of a molecule in our DFT code, with a search for lower electronic states (11 atoms): 13 s on one H100.", "ωB97M-V single point of a molecule in our DFT code, with a search for lower electronic states (11 atoms): 19 s on one H100.", "r²SCAN+rVV10 single point of the bulk crystal in our DFT code, with a search for lower electronic states (3 atoms): 4 s on 16 vCPUs (AMD EPYC).", "rev-vdW-DF2 single point of the bulk crystal in our DFT code, with a search for lower electronic states (3 atoms): 3 s on 16 vCPUs (AMD EPYC).", "RPBE single point of the bulk crystal in our DFT code, with a search for lower electronic states (3 atoms): 4 s on 16 vCPUs (AMD EPYC).", "HSE06-D3(BJ) single point of the bulk crystal in our DFT code, with a search for lower electronic states (3 atoms): 32 s on 16 vCPUs (AMD EPYC).", "ωB97M-V single point of the bulk crystal in our DFT code, with a search for lower electronic states (3 atoms): 19 s on one H200."]}